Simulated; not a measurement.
{"formula": "NaPtCd2", "space_group": "Fm-3m", "property": "Bader charges", "method": {"name": "r²SCAN, with Bader's analysis of the density", "program": "our DFT code", "known_error": "In our tests on over 100 crystals, our DFT code's and VASP's mean charges of an element differed by 0.01 e in the median, and by about 0.3 e at most, in perchlorates, where our DFT code's match a calculation with all the electrons."}, "notes": ["A Bader charge is not an oxidation state: in a salt it's usually smaller, and in an alloy it also counts how the atoms share the space.", "Our own script averages the atoms' charges, and gives any maximum of the density on a bond between two like atoms of a non-metal or metalloid to those atoms.", "Electrons between the atoms, as in an electride, count as an atom's unless the density has a maximum there.", "The values leave out spin–orbit coupling."], "caution": "The crystal's structure or ground state is in some doubt; see the notes after the results.", "structure": {"cell": {"a": 6.681}, "sites": [["Na", "4a", 0, 0, 0], ["Pt", "4b", 0.5, 0.5, 0.5], ["Cd", "8c", 0.25, 0.25, 0.25]], "relaxed_in": "r²SCAN", "starting_structure": "a calculated one from the Open Quantum Materials Database"}, "values": {"mean_charges_e": {"Na": 0.79, "Pt": -1.19, "Cd": 0.2}, "mean_basin_volumes_Å3": {"Na": 7.8, "Pt": 26.4, "Cd": 20.2}}, "ground_state": {"method": "r²SCAN", "program": "our DFT code", "energy_above_hull_meV_per_atom": 37, "magnetic_order": "none"}, "notes_on_the_results": {"notes": ["The remaining notes are on the crystal's structure and ground state.", "Another structure of this formula, one built by analogy with a form of CaPdCd₂, in space group Pnma, lies 28 meV per atom below the crystal."]}, "run_times": {"this_property": ["Our DFT code, r²SCAN single point with Bader charges (4 atoms, 14×14×14 k-mesh): 5 s on 4 vCPUs (AMD EPYC)."]}}